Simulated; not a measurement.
{"material": "amorphous SiO₂/largely crystalline HfO₂ with an oxide layer of 75% Sr and 25% Mg", "family": "dipole layers between amorphous silica and largely crystalline hafnia", "design": {"dopant": "Mg", "codopant": "Sr", "share": 75}, "added_cations_1e14_per_cm2": {"Mg": 1.81, "Sr": 5.44}, "method": "Learned potentials made this structure. NEP89 quenched the two films, and PET-MAD relaxed them, and then, with every mass set to 25 u, melted the middle of the stack at 5000 K, held it at 3200 K for 4.5 ps, cooled it to 1400 K in 9 ps and then to 100 K, and relaxed it. r²SCAN at 500 eV (PAW, Γ point, dipole correction) then relaxed it for up to 12 steps, towards 0.12 eV/Å. Atoms tagged 0 stayed where the potentials put them, and those tagged 2 moved as one body. The undoped stacks' and crystalline oxides' values were calculated beforehand in the DFT code, with the same PAW files. A threshold shift is the vacuum step of a blank, which is the same stack with a layer of HfO₂, less this stack's.", "check_against_measurements": "This method missed its check: for six elements, differences between mean shifts were 0.32 V off, where 0.25 was allowed and predicting no change gives 0.44. That supports a large change's direction, and not its size. The other quantities are unchecked. Measured with Sr alone, in other stacks: the most negative of five caps of unknown dose (Kirsch et al., Applied Physics Letters, 2008), whose shifts were 0.25 to 0.6 V in size (Sivasubramani et al., VLSI Symposium 2007).", "limits": "There is no silicon channel, gate metal or fixed charge, and the layer was put at the interface by hand. The potentials have no explicit long-range electrostatics. PET-MAD's energies favour large dipoles more than r²SCAN's do, so it probably exaggerates differences between layers. The slab's free faces can set its gap. The melt's height is fixed by an assumed volume for each oxide, which the added thickness mostly repeats.", "note": "This is one small glass. Its step scatters from glass to glass by 0.6 to 1.2 V, depending on the layer, so only the mean of many is a prediction. A state's shares are as the DFT code divides it among the atoms, and another division would give other shares.", "zero_of_the_shifts": "The blank only adds HfO₂ to HfO₂, which should shift nothing, yet its vacuum step lies 0.26 ± 0.05 V from that of the stack with no layer, for an unknown cause. So the zero of these shifts is unsure by about that much, and those from the blank were mostly more negative than the measured ones.", "threshold_shift_of_all_cells_V": {"mean": -1.016, "standard_error": 0.078, "cells": 127, "mean_from_the_stack_with_no_layer": -0.744}, "r2SCAN": {"vacuum_step_hafnia_less_silica_eV": 1.159, "slab_gap_eV": 2.709, "highest_filled_state_shares": {"O": 0.95, "Si": 0.0, "Hf": 0.05, "Sr": 0.0, "Mg": 0.0}, "lowest_empty_state_shares": {"O": 0.67, "Si": 0.23, "Hf": 0.02, "Sr": 0.08, "Mg": 0.0}, "threshold_shift_V": -2.744, "largest_force_left_eV_per_angstrom": 0.116, "dopants": {"Mg": {"effective_coordination_number": 4.4, "oxygen_bond_angstrom": 1.983, "share_of_its_oxygens_on_Si": 0.12, "share_of_its_oxygens_on_Hf": 1.0}, "Sr": {"effective_coordination_number": 4.71, "oxygen_bond_angstrom": 2.516, "share_of_its_oxygens_on_Si": 0.71, "share_of_its_oxygens_on_Hf": 0.5}}, "Si_O_Si_bridges": 38, "oxygens_on_one_Si": 20, "O_O_bonds": 0}, "structure_from_the_learned_potentials": {"cell_angstrom": [10.5, 10.5, 29.0], "elements": "O O Si O O O O Si O O O Si O O O Si O Si Si O O O O O O O Si O Si Si O O O Si O O Si O Si O Si O O O O Si O O Si O Si O O O O Si O O Si O O Si Si O O Si Si O Si Si O O O Hf O Hf O Hf Hf Hf Hf Hf O O O O O Hf O O O O O O O Hf O Hf O Hf O Hf O O Hf O Hf O Hf O O O Hf O O O O Hf O O O O O Hf O Hf Hf O O O Hf O Hf O O O O Hf O Hf O O O O O O Sr O Sr O O Mg O Sr O Sr Sr Sr Mg O", "tags": "0111011001111001111101001101100101010000011001100000110001111011000011011112221212222212111212112221222111221211112221221212112112111111222221211111111111111111", "positions_angstrom": [[8.967, 6.445, 8.344], [9.005, 8.742, 14.659], [10.378, 3.281, 10.988], [4.895, 6.932, 9.788], [9.405, 0.626, 8.23], [0.682, 7.475, 12.64], [9.597, 4.674, 10.536], [9.169, 3.607, 6.475], [5.308, 5.463, 5.516], [5.585, 1.156, 11.543], [2.176, 1.711, 17.363], [0.5, 6.065, 13.377], [5.802, 9.635, 13.966], [7.286, 8.563, 8.107], [1.901, 3.538, 7.757], [0.37, 2.32, 14.0], [5.379, 5.59, 15.781], [2.015, 4.286, 9.163], [8.74, 0.887, 9.728], [2.744, 9.713, 9.916], [4.008, 9.13, 7.596], [4.259, 4.705, 13.648], [6.119, 5.39, 7.949], [0.86, 5.498, 9.017], [5.906, 9.464, 10.053], [7.801, 3.457, 14.143], [3.455, 10.267, 8.592], [3.569, 4.77, 9.394], [5.956, 7.942, 10.478], [6.698, 5.622, 6.397], [3.082, 10.198, 5.434], [8.594, 0.024, 11.09], [2.336, 0.606, 7.768], [3.734, 2.02, 17.111], [7.866, 4.524, 6.05], [10.276, 2.838, 12.545], [9.377, 0.523, 6.603], [7.292, 7.122, 6.041], [1.704, 3.716, 6.154], [3.676, 7.601, 5.301], [1.979, 0.696, 6.173], [10.148, 0.975, 14.448], [5.7, 7.913, 12.049], [3.804, 6.419, 7.481], [4.608, 0.813, 9.115], [4.514, 4.955, 16.986], [7.183, 1.274, 9.35], [8.884, 2.026, 6.15], [8.414, 7.812, 9.018], [9.402, 3.874, 8.06], [4.685, 5.792, 8.672], [0.396, 0.261, 6.025], [1.465, 3.383, 10.423], [1.537, 4.94, 12.831], [2.661, 4.949, 5.591], [9.754, 5.168, 8.965], [0.123, 4.007, 5.792], [9.406, 5.628, 13.244], [5.234, 5.868, 14.219], [6.842, 5.991, 13.769], [7.46, 7.35, 10.304], [7.172, 8.71, 6.473], [8.164, 4.982, 14.145], [3.498, 6.0, 17.628], [8.358, 9.813, 6.104], [4.127, 9.036, 5.98], [3.829, 6.07, 5.898], [2.122, 2.226, 5.597], [4.799, 8.652, 13.187], [5.903, 0.599, 10.077], [5.762, 9.239, 5.807], [9.725, 8.421, 9.689], [7.326, 9.709, 20.095], [10.428, 5.186, 16.585], [10.141, 6.56, 18.003], [3.868, 9.494, 22.164], [0.366, 5.613, 23.644], [2.115, 1.658, 23.268], [5.642, 9.89, 16.032], [7.363, 4.25, 22.174], [5.843, 5.59, 19.614], [2.116, 6.91, 23.272], [9.106, 5.661, 21.693], [7.368, 8.058, 23.699], [9.103, 0.41, 21.681], [0.365, 8.056, 23.695], [3.792, 8.977, 16.481], [0.365, 4.247, 22.17], [7.364, 1.587, 19.136], [3.954, 9.78, 19.988], [5.625, 9.906, 18.08], [5.618, 8.38, 21.884], [4.577, 1.22, 15.998], [2.114, 5.66, 21.689], [8.879, 9.356, 17.924], [0.246, 8.48, 18.345], [7.363, 2.805, 23.697], [7.365, 9.496, 22.165], [9.112, 3.134, 21.881], [8.998, 0.442, 19.509], [9.114, 8.38, 21.881], [0.364, 9.495, 22.166], [7.36, 0.363, 23.639], [7.686, 6.651, 19.17], [9.299, 10.23, 16.004], [0.09, 9.549, 19.962], [9.111, 1.66, 23.267], [5.614, 3.134, 21.883], [0.496, 2.526, 18.149], [5.617, 5.662, 21.691], [2.038, 2.28, 13.705], [0.438, 3.526, 15.139], [2.208, 5.555, 19.35], [6.661, 8.247, 16.506], [3.867, 0.36, 23.638], [2.117, 3.131, 21.878], [0.366, 2.804, 23.69], [9.031, 5.282, 19.538], [5.612, 0.411, 21.679], [3.866, 8.055, 23.695], [7.391, 4.29, 20.085], [2.116, 8.381, 21.88], [1.071, 6.091, 14.976], [5.617, 6.909, 23.277], [7.43, 0.525, 15.74], [2.491, 4.11, 14.382], [5.613, 1.656, 23.268], [2.054, 7.593, 18.995], [3.891, 4.754, 20.021], [0.357, 0.363, 23.637], [5.632, 0.651, 19.606], [10.47, 1.839, 19.817], [3.872, 8.533, 18.442], [9.342, 4.0, 17.844], [1.432, 4.438, 17.697], [5.294, 7.407, 19.092], [7.362, 5.614, 23.655], [9.114, 6.911, 23.277], [3.862, 2.803, 23.697], [3.866, 4.247, 22.171], [2.112, 0.408, 21.685], [4.567, 2.002, 18.495], [3.865, 5.613, 23.646], [3.686, 3.641, 16.333], [0.655, 9.313, 16.628], [9.639, 1.307, 17.378], [3.186, 0.939, 11.689], [3.397, 9.331, 12.844], [7.324, 2.702, 17.022], [5.705, 4.458, 17.939], [4.443, 7.285, 14.066], [7.834, 7.398, 15.393], [9.675, 2.137, 10.163], [7.419, 1.213, 13.228], [0.456, 4.699, 20.038], [1.489, 7.806, 10.294], [2.076, 8.556, 14.863], [8.888, 8.414, 12.197], [7.08, 8.423, 18.5], [8.595, 5.576, 15.624]]}, "structure_after_r2SCAN": {"cell_angstrom": [10.5, 10.5, 29.0], "elements": "O O Si O O O O Si O O O Si O O O Si O Si Si O O O O O O O Si O Si Si O O O Si O O Si O Si O Si O O O O Si O O Si O Si O O O O Si O O Si O O Si Si O O Si Si O Si Si O O O Hf O Hf O Hf Hf Hf Hf Hf O O O O O Hf O O O O O O O Hf O Hf O Hf O Hf O O Hf O Hf O Hf O O O Hf O O O O Hf O O O O O Hf O Hf Hf O O O Hf O Hf O O O O Hf O Hf O O O O O O Sr O Sr O O Mg O Sr O Sr Sr Sr Mg O", "tags": "0111011001111001111101001101100101010000011001100000110001111011000011011112221212222212111212112221222111221211112221221212112112111111222221211111111111111111", "positions_angstrom": [[8.967, 6.445, 8.344], [8.918, 8.913, 14.661], [10.368, 3.323, 10.985], [4.9, 6.958, 9.758], [9.405, 0.626, 8.23], [0.61, 7.65, 12.627], [9.573, 4.698, 10.523], [9.169, 3.607, 6.475], [5.308, 5.463, 5.516], [5.583, 1.216, 11.511], [2.104, 1.95, 17.236], [0.455, 6.219, 13.332], [5.73, 9.782, 13.906], [7.286, 8.563, 8.107], [1.901, 3.538, 7.757], [0.343, 2.476, 14.003], [5.368, 5.756, 15.709], [2.013, 4.296, 9.164], [8.742, 0.925, 9.72], [2.751, 9.723, 9.914], [4.008, 9.13, 7.596], [4.209, 4.852, 13.582], [6.119, 5.39, 7.949], [0.86, 5.498, 9.017], [5.952, 9.498, 10.022], [7.765, 3.635, 14.087], [3.455, 10.267, 8.592], [3.576, 4.763, 9.382], [5.946, 7.979, 10.465], [6.698, 5.622, 6.397], [3.082, 10.198, 5.434], [8.582, 0.068, 11.073], [2.336, 0.606, 7.768], [3.664, 2.273, 17.006], [7.866, 4.524, 6.05], [10.231, 2.951, 12.539], [9.377, 0.523, 6.603], [7.292, 7.122, 6.041], [1.704, 3.716, 6.154], [3.676, 7.601, 5.301], [1.979, 0.696, 6.173], [10.112, 1.128, 14.42], [5.62, 8.008, 12.017], [3.804, 6.419, 7.481], [4.608, 0.813, 9.115], [4.445, 5.209, 16.926], [7.188, 1.313, 9.324], [8.884, 2.026, 6.15], [8.414, 7.812, 9.018], [9.402, 3.874, 8.06], [4.685, 5.792, 8.672], [0.396, 0.261, 6.025], [1.46, 3.401, 10.421], [1.492, 5.114, 12.757], [2.661, 4.949, 5.591], [9.754, 5.168, 8.965], [0.123, 4.007, 5.792], [9.362, 5.793, 13.179], [5.19, 6.01, 14.148], [6.784, 6.135, 13.662], [7.445, 7.363, 10.302], [7.172, 8.71, 6.473], [8.109, 5.166, 14.084], [3.412, 6.266, 17.513], [8.358, 9.813, 6.104], [4.127, 9.036, 5.98], [3.829, 6.07, 5.898], [2.122, 2.226, 5.597], [4.732, 8.774, 13.158], [5.915, 0.628, 10.066], [5.762, 9.239, 5.807], [9.716, 8.445, 9.67], [7.234, 10.038, 20.029], [10.376, 5.438, 16.568], [10.059, 6.841, 17.928], [3.789, 9.848, 22.109], [0.288, 5.967, 23.589], [2.037, 2.012, 23.212], [5.567, 10.139, 15.973], [7.285, 4.604, 22.119], [5.758, 5.893, 19.563], [2.038, 7.264, 23.217], [9.028, 6.015, 21.637], [7.29, 8.412, 23.644], [9.025, 0.764, 21.626], [0.287, 8.41, 23.639], [3.721, 9.249, 16.404], [0.287, 4.601, 22.114], [7.297, 1.895, 19.053], [3.888, 10.12, 19.923], [5.545, 10.219, 18.006], [5.54, 8.734, 21.828], [4.516, 1.488, 15.886], [2.036, 6.014, 21.633], [8.792, 9.621, 17.88], [0.165, 8.754, 18.312], [7.285, 3.159, 23.641], [7.287, 9.85, 22.109], [9.034, 3.488, 21.825], [8.922, 0.751, 19.464], [9.036, 8.734, 21.825], [0.286, 9.849, 22.11], [7.282, 0.717, 23.583], [7.604, 6.946, 19.096], [9.208, 10.448, 15.99], [0.011, 9.859, 19.895], [9.033, 2.014, 23.211], [5.536, 3.488, 21.827], [0.425, 2.776, 18.055], [5.539, 6.016, 21.635], [2.001, 2.451, 13.678], [0.39, 3.702, 15.104], [2.133, 5.867, 19.292], [6.575, 8.504, 16.486], [3.789, 0.714, 23.582], [2.039, 3.485, 21.822], [0.288, 3.158, 23.634], [8.944, 5.573, 19.494], [5.534, 0.765, 21.623], [3.788, 8.409, 23.639], [7.305, 4.602, 20.027], [2.038, 8.735, 21.825], [1.025, 6.251, 14.914], [5.539, 7.263, 23.222], [7.357, 0.771, 15.656], [2.442, 4.286, 14.349], [5.535, 2.01, 23.212], [1.987, 7.899, 18.916], [3.808, 5.07, 19.953], [0.279, 0.717, 23.582], [5.568, 0.967, 19.55], [10.4, 2.15, 19.735], [3.8, 8.871, 18.397], [9.276, 4.259, 17.787], [1.37, 4.692, 17.642], [5.183, 7.707, 19.038], [7.284, 5.968, 23.599], [9.036, 7.265, 23.221], [3.784, 3.157, 23.641], [3.787, 4.601, 22.116], [2.034, 0.762, 21.629], [4.489, 2.278, 18.39], [3.787, 5.967, 23.591], [3.613, 3.895, 16.256], [0.578, 9.559, 16.589], [9.56, 1.563, 17.296], [3.183, 1.033, 11.695], [3.323, 9.432, 12.797], [7.254, 2.987, 16.945], [5.62, 4.733, 17.905], [4.377, 7.421, 14.04], [7.769, 7.58, 15.464], [9.69, 2.164, 10.152], [7.395, 1.377, 13.219], [0.38, 5.05, 19.978], [1.459, 7.862, 10.361], [1.995, 8.73, 14.86], [8.799, 8.491, 12.25], [6.978, 8.724, 18.476], [8.531, 5.765, 15.556]]}, "run_times": ["melt and quench of 2 cells with the learned potential PET-MAD, 64 runs (160 atoms): 2,063 to 6,401 s each on 4 vCPUs (AMD EPYC, Intel Xeon).", "r²SCAN relaxation, 127 runs (160 atoms): 87 to 799 s each on 16 vCPUs (AMD EPYC, Intel Xeon).", "HSE06 single point, 4 runs (160 atoms): 402 to 529 s each on 16 vCPUs (AMD EPYC)."]}